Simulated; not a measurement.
{"material": "amorphous Ge₀.₉Si₀.₁O₂ on 4H-SiC", "family": "amorphous insulators on GaN and silicon carbide", "design": {"channel": "4H-SiC", "host": "Ge", "guest": "Si", "share": 0.1, "nitrogen": 0}, "what": "one periodic stack of amorphous Ge₀.₉Si₀.₁O₂ and 4H-SiC(0001), with two interfaces", "formula": "C120Ge32H24O84Si124", "method": "Quenched from the melt with the learned potential PET-MAD, and partly relaxed in r²SCAN with the channel's inner planes held. The barriers use this stack's line-up, HSE06 edges for the channel, and dielectric-dependent PBE0 edges for the vibrating glass. The channel is two mirrored halves, whose backs are capped with hydrogen and face each other across a gap.", "check_against_measurements": {"summary": "Barriers for holes were compared with 18 photoemission values from three groups, mostly of simple oxides on GaN. A change of insulator within one group's values was 0.63 eV off, against 1.03 eV for predicting no change, but among the metal oxides alone it was hardly better than predicting no change. Barriers for electrons failed the same check (1.6 eV off, no better than no change), and oxynitrides, the interface's own dipole and the other properties are unchecked.", "properties": {"barrier for holes": {"bar": "missed, with an error in a change of 0.63 eV, where 0.5 was allowed and predicting no change gives 1.03", "least_change_taken_as_resolved": "0.65 eV"}}, "failed": {"barrier for electrons": "an error in a change of 1.63 eV, against a bar of 0.50 and 1.60 for predicting no change"}}, "known_limit": "Against 12 measured cases on GaN and SiC, ten of this method's conduction edges were within about 0.8 eV, as often high as low. MgO's was about 3 eV too low, and that of an oxide of Al and Ti 1.5 eV too high. So a change in the barrier for electrons between insulators was no better than predicting none.", "caveats": ["By our own rule, a cell is partly crystallised if its cations' strongest Bragg peak is over half a perfect crystal's. Glassy ones have 0.15 to 0.4 of it, and some lie between.", "The hybrid's gaps of these glasses can miss those of real films by about 2 eV either way. Silica's is 9.9 eV against a measured 8.9 (Afanas'ev and Stesmans, 2000), and MgO's barriers on GaN are 2.3 eV for holes and 0.1 for electrons, against a measured 1.2 and 2.8 (Supardan and colleagues, 2019)."], "quench_ps": 13.8, "partly_crystallised": false, "strongest_bragg_peak_of_the_cations": 0.229, "barriers_ev": {"electrons": 0.076, "holes": 4.049}, "r2scan_gap_at_one_k_point_ev": 1.89, "largest_force_left_ev_angstrom": 0.118, "structure_from_learned_potential": {"lattice_angstrom": [[9.228, 5.328, 0.0], [-9.228, 5.328, 0.0], [0.0, 0.0, 47.357]], "sites_fractional": [["Si", 0.9976, 0.5008, 0.5802], ["Si", 0.1641, 0.8317, 0.5794], ["Si", 0.0022, 0.0041, 0.5786], ["Si", 0.171, 0.3356, 0.5784], ["Si", 0.333, 0.668, 0.5784], ["Si", 0.3363, 0.1677, 0.5785], ["Si", 0.4971, 0.5014, 0.5771], ["Si", 0.6676, 0.8314, 0.577], ["Si", 0.4961, 0.9955, 0.5789], ["Si", 0.6603, 0.3292, 0.5781], ["Si", 0.8325, 0.6661, 0.5786], ["Si", 0.8327, 0.1625, 0.5799], ["C", 0.1648, 0.6659, 0.5658], ["C", 0.3309, 0.9971, 0.5657], ["C", 0.1689, 0.1682, 0.5652], ["C", 0.332, 0.5027, 0.5645], ["C", 0.4999, 0.8324, 0.5651], ["C", 0.4985, 0.3348, 0.5643], ["C", 0.6672, 0.6651, 0.5649], ["C", 0.8342, 0.9998, 0.5649], ["C", 0.6654, 0.1627, 0.5663], ["C", 0.8311, 0.4979, 0.5658], ["C", 0.9998, 0.8346, 0.5659], ["C", 0.9996, 0.3335, 0.5673], ["Si", 0.1661, 0.6664, 0.5258], ["Si", 0.3325, 0.9991, 0.5258], ["Si", 0.1672, 0.1669, 0.5256], ["Si", 0.3328, 0.5004, 0.5251], ["Si", 0.4998, 0.8333, 0.5254], ["Si", 0.4996, 0.3336, 0.5252], ["Si", 0.6671, 0.6662, 0.5252], ["Si", 0.8336, 0.0003, 0.5254], ["Si", 0.6665, 0.1656, 0.526], ["Si", 0.833, 0.4996, 0.5258], ["Si", 0.0003, 0.8338, 0.5258], ["Si", 0.9997, 0.3336, 0.5263], ["C", 0.1667, 0.5, 0.5123], ["C", 0.3333, 0.8333, 0.5123], ["C", 0.1667, 1.0, 0.5123], ["C", 0.3333, 0.3333, 0.5123], ["C", 0.5, 0.6667, 0.5123], ["C", 0.5, 0.1667, 0.5123], ["C", 0.6667, 0.5, 0.5123], ["C", 0.8333, 0.8333, 0.5123], ["C", 0.6667, 1.0, 0.5123], ["C", 0.8333, 0.3333, 0.5123], ["C", 0.0, 0.6667, 0.5123], ["C", 0.0, 0.1667, 0.5123], ["Si", 0.1667, 0.5, 0.4723], ["Si", 0.3333, 0.8333, 0.4723], ["Si", 0.1667, 1.0, 0.4723], ["Si", 0.3333, 0.3333, 0.4723], ["Si", 0.5, 0.6667, 0.4723], ["Si", 0.5, 0.1667, 0.4723], ["Si", 0.6667, 0.5, 0.4723], ["Si", 0.8333, 0.8333, 0.4723], ["Si", 0.6667, 1.0, 0.4723], ["Si", 0.8333, 0.3333, 0.4723], ["Si", 0.0, 0.6667, 0.4723], ["Si", 0.0, 0.1667, 0.4723], ["C", 0.1667, 0.6667, 0.459], ["C", 0.3333, 0.0, 0.459], ["C", 0.1667, 0.1667, 0.459], ["C", 0.3333, 0.5, 0.459], ["C", 0.5, 0.8333, 0.459], ["C", 0.5, 0.3333, 0.459], ["C", 0.6667, 0.6667, 0.459], ["C", 0.8333, 0.0, 0.459], ["C", 0.6667, 0.1667, 0.459], ["C", 0.8333, 0.5, 0.459], ["C", 0.0, 0.8333, 0.459], ["C", 0.0, 0.3333, 0.459], ["Si", 0.1667, 0.6667, 0.4192], ["Si", 0.3333, 0.0, 0.4192], ["Si", 0.1667, 0.1667, 0.4192], ["Si", 0.3333, 0.5, 0.4192], ["Si", 0.5, 0.8333, 0.4192], ["Si", 0.5, 0.3333, 0.4192], ["Si", 0.6667, 0.6667, 0.4192], ["Si", 0.8333, 0.0, 0.4192], ["Si", 0.6667, 0.1667, 0.4192], ["Si", 0.8333, 0.5, 0.4192], ["Si", 0.0, 0.8333, 0.4192], ["Si", 0.0, 0.3333, 0.4192], ["C", 1.0, 0.5, 0.406], ["C", 0.1667, 0.8333, 0.406], ["C", 0.0, 0.0, 0.406], ["C", 0.1667, 0.3333, 0.406], ["C", 0.3333, 0.6667, 0.406], ["C", 0.3333, 0.1667, 0.406], ["C", 0.5, 0.5, 0.406], ["C", 0.6667, 0.8333, 0.406], ["C", 0.5, 1.0, 0.406], ["C", 0.6667, 0.3333, 0.406], ["C", 0.8333, 0.6667, 0.406], ["C", 0.8333, 0.1667, 0.406], ["Si", 1.0, 0.5, 0.366], ["Si", 0.1667, 0.8333, 0.366], ["Si", 0.0, 0.0, 0.366], ["Si", 0.1667, 0.3333, 0.366], ["Si", 0.3333, 0.6667, 0.366], ["Si", 0.3333, 0.1667, 0.366], ["Si", 0.5, 0.5, 0.366], ["Si", 0.6667, 0.8333, 0.366], ["Si", 0.5, 1.0, 0.366], ["Si", 0.6667, 0.3333, 0.366], ["Si", 0.8333, 0.6667, 0.366], ["Si", 0.8333, 0.1667, 0.366], ["C", 0.1667, 0.6667, 0.3527], ["C", 0.3333, 0.0, 0.3527], ["C", 0.1667, 0.1667, 0.3527], ["C", 0.3333, 0.5, 0.3527], ["C", 0.5, 0.8333, 0.3527], ["C", 0.5, 0.3333, 0.3527], ["C", 0.6667, 0.6667, 0.3527], ["C", 0.8333, 0.0, 0.3527], ["C", 0.6667, 0.1667, 0.3527], ["C", 0.8333, 0.5, 0.3527], ["C", 0.0, 0.8333, 0.3527], ["C", 0.0, 0.3333, 0.3527], ["H", 0.1667, 0.6667, 0.3301], ["H", 0.3333, 0.0, 0.3301], ["H", 0.1667, 0.1667, 0.3301], ["H", 0.3333, 0.5, 0.3301], ["H", 0.5, 0.8333, 0.3301], ["H", 0.5, 0.3333, 0.3301], ["H", 0.6667, 0.6667, 0.3301], ["H", 0.8333, 0.0, 0.3301], ["H", 0.6667, 0.1667, 0.3301], ["H", 0.8333, 0.5, 0.3301], ["H", 0.0, 0.8333, 0.3301], ["H", 0.0, 0.3333, 0.3301], ["Si", 0.0047, 0.5058, 0.9999], ["Si", 0.1654, 0.8387, 0.9981], ["Si", 0.0007, 0.005, 0.0013], ["Si", 0.1704, 0.3402, 0.9994], ["Si", 0.332, 0.6673, 0.9983], ["Si", 0.3359, 0.1739, 0.9996], ["Si", 0.5055, 0.5043, 0.9998], ["Si", 0.672, 0.8382, 0.9992], ["Si", 0.5025, 0.0068, 0.9987], ["Si", 0.6695, 0.338, 0.0009], ["Si", 0.8347, 0.6676, 0.0018], ["Si", 0.8385, 0.1737, 0.0006], ["C", 0.1693, 0.674, 0.0127], ["C", 0.3337, 0.0039, 0.0119], ["C", 0.1686, 0.1717, 0.013], ["C", 0.3383, 0.5043, 0.0128], ["C", 0.5019, 0.8369, 0.011], ["C", 0.5023, 0.337, 0.0138], ["C", 0.669, 0.6713, 0.0137], ["C", 0.8341, 0.0043, 0.0138], ["C", 0.6689, 0.1706, 0.0129], ["C", 0.8369, 0.5022, 0.0141], ["C", 0.0008, 0.8365, 0.0132], ["C", 0.0041, 0.339, 0.0137], ["Si", 0.1673, 0.6683, 0.0526], ["Si", 0.3332, 0.0002, 0.0524], ["Si", 0.1672, 0.168, 0.053], ["Si", 0.3343, 0.5008, 0.0527], ["Si", 0.5, 0.8336, 0.0521], ["Si", 0.5001, 0.3339, 0.0533], ["Si", 0.6666, 0.6675, 0.0533], ["Si", 0.8332, 0.0005, 0.0533], ["Si", 0.6668, 0.1673, 0.053], ["Si", 0.8342, 0.5001, 0.0535], ["Si", 0.0005, 0.8336, 0.0532], ["Si", 0.0009, 0.3344, 0.0531], ["C", 0.1667, 0.5, 0.0663], ["C", 0.3333, 0.8333, 0.0663], ["C", 0.1667, 1.0, 0.0663], ["C", 0.3333, 0.3333, 0.0663], ["C", 0.5, 0.6667, 0.0663], ["C", 0.5, 0.1667, 0.0663], ["C", 0.6667, 0.5, 0.0663], ["C", 0.8333, 0.8333, 0.0663], ["C", 0.6667, 1.0, 0.0663], ["C", 0.8333, 0.3333, 0.0663], ["C", 0.0, 0.6667, 0.0663], ["C", 0.0, 0.1667, 0.0663], ["Si", 0.1667, 0.5, 0.1063], ["Si", 0.3333, 0.8333, 0.1063], ["Si", 0.1667, 1.0, 0.1063], ["Si", 0.3333, 0.3333, 0.1063], ["Si", 0.5, 0.6667, 0.1063], ["Si", 0.5, 0.1667, 0.1063], ["Si", 0.6667, 0.5, 0.1063], ["Si", 0.8333, 0.8333, 0.1063], ["Si", 0.6667, 1.0, 0.1063], ["Si", 0.8333, 0.3333, 0.1063], ["Si", 0.0, 0.6667, 0.1063], ["Si", 0.0, 0.1667, 0.1063], ["C", 0.1667, 0.6667, 0.1197], ["C", 0.3333, 0.0, 0.1197], ["C", 0.1667, 0.1667, 0.1197], ["C", 0.3333, 0.5, 0.1197], ["C", 0.5, 0.8333, 0.1197], ["C", 0.5, 0.3333, 0.1197], ["C", 0.6667, 0.6667, 0.1197], ["C", 0.8333, 0.0, 0.1197], ["C", 0.6667, 0.1667, 0.1197], ["C", 0.8333, 0.5, 0.1197], ["C", 0.0, 0.8333, 0.1197], ["C", 0.0, 0.3333, 0.1197], ["Si", 0.1667, 0.6667, 0.1595], ["Si", 0.3333, 0.0, 0.1595], ["Si", 0.1667, 0.1667, 0.1595], ["Si", 0.3333, 0.5, 0.1595], ["Si", 0.5, 0.8333, 0.1595], ["Si", 0.5, 0.3333, 0.1595], ["Si", 0.6667, 0.6667, 0.1595], ["Si", 0.8333, 0.0, 0.1595], ["Si", 0.6667, 0.1667, 0.1595], ["Si", 0.8333, 0.5, 0.1595], ["Si", 0.0, 0.8333, 0.1595], ["Si", 0.0, 0.3333, 0.1595], ["C", 1.0, 0.5, 0.1727], ["C", 0.1667, 0.8333, 0.1727], ["C", 0.0, 0.0, 0.1727], ["C", 0.1667, 0.3333, 0.1727], ["C", 0.3333, 0.6667, 0.1727], ["C", 0.3333, 0.1667, 0.1727], ["C", 0.5, 0.5, 0.1727], ["C", 0.6667, 0.8333, 0.1727], ["C", 0.5, 1.0, 0.1727], ["C", 0.6667, 0.3333, 0.1727], ["C", 0.8333, 0.6667, 0.1727], ["C", 0.8333, 0.1667, 0.1727], ["Si", 1.0, 0.5, 0.2127], ["Si", 0.1667, 0.8333, 0.2127], ["Si", 0.0, 0.0, 0.2127], ["Si", 0.1667, 0.3333, 0.2127], ["Si", 0.3333, 0.6667, 0.2127], ["Si", 0.3333, 0.1667, 0.2127], ["Si", 0.5, 0.5, 0.2127], ["Si", 0.6667, 0.8333, 0.2127], ["Si", 0.5, 1.0, 0.2127], ["Si", 0.6667, 0.3333, 0.2127], ["Si", 0.8333, 0.6667, 0.2127], ["Si", 0.8333, 0.1667, 0.2127], ["C", 0.1667, 0.6667, 0.226], ["C", 0.3333, 0.0, 0.226], ["C", 0.1667, 0.1667, 0.226], ["C", 0.3333, 0.5, 0.226], ["C", 0.5, 0.8333, 0.226], ["C", 0.5, 0.3333, 0.226], ["C", 0.6667, 0.6667, 0.226], ["C", 0.8333, 0.0, 0.226], ["C", 0.6667, 0.1667, 0.226], ["C", 0.8333, 0.5, 0.226], ["C", 0.0, 0.8333, 0.226], ["C", 0.0, 0.3333, 0.226], ["H", 0.1667, 0.6667, 0.2486], ["H", 0.3333, 0.0, 0.2486], ["H", 0.1667, 0.1667, 0.2486], ["H", 0.3333, 0.5, 0.2486], ["H", 0.5, 0.8333, 0.2486], ["H", 0.5, 0.3333, 0.2486], ["H", 0.6667, 0.6667, 0.2486], ["H", 0.8333, 0.0, 0.2486], ["H", 0.6667, 0.1667, 0.2486], ["H", 0.8333, 0.5, 0.2486], ["H", 0.0, 0.8333, 0.2486], ["H", 0.0, 0.3333, 0.2486], ["O", 0.8432, 0.6717, 0.6134], ["O", 0.5299, 0.241, 0.7121], ["O", 0.5082, 0.6584, 0.9022], ["O", 0.8516, 0.0518, 0.7218], ["O", 0.4734, 0.6725, 0.7064], ["O", 0.2846, 0.4119, 0.7819], ["O", 0.0562, 0.5875, 0.8635], ["O", 0.8436, 0.1759, 0.9666], ["O", 0.4116, 0.1819, 0.8506], ["Si", 0.6807, 0.5055, 0.9534], ["Ge", 0.2531, 0.2343, 0.7777], ["O", 0.0098, 0.0201, 0.613], ["O", 0.721, 0.3851, 0.864], ["O", 0.8559, 0.0566, 0.9203], ["O", 0.2971, 0.7905, 0.6678], ["Ge", 0.1501, 0.4903, 0.9461], ["O", 0.3416, 0.1907, 0.9656], ["Ge", 0.4045, 0.4824, 0.8892], ["Ge", 0.9891, 0.6679, 0.6306], ["O", 0.5056, 0.0237, 0.9646], ["O", 0.4068, 0.7255, 0.7848], ["O", 0.0118, 0.349, 0.9233], ["Ge", 0.0813, 0.8757, 0.9321], ["Ge", 0.6994, 0.3089, 0.6889], ["Ge", 0.5881, 0.6107, 0.6974], ["O", 0.2211, 0.188, 0.6938], ["O", 0.6407, 0.3112, 0.6117], ["O", 0.4058, 0.255, 0.7596], ["O", 0.1573, 0.0538, 0.9193], ["Ge", 0.4169, 0.793, 0.6959], ["O", 0.5061, 0.9172, 0.9126], ["Ge", 0.2897, 0.0323, 0.8291], ["O", 0.6012, 0.4342, 0.8121], ["O", 0.0219, 0.2254, 0.6606], ["Ge", 0.3941, 0.828, 0.6361], ["O", 0.1777, 0.8296, 0.7708], ["O", 0.1734, 0.3544, 0.9652], ["O", 0.8392, 0.4527, 0.7063], ["Ge", 0.2934, 0.8962, 0.7408], ["O", 0.7395, 0.29, 0.7976], ["O", 0.0126, 0.7064, 0.729], ["O", 0.1427, 0.9015, 0.8486], ["Ge", 0.8977, 0.6351, 0.7003], ["O", 0.3507, 0.172, 0.6122], ["O", 0.7239, 0.2058, 0.9209], ["Ge", 0.0026, 0.1872, 0.7406], ["O", 0.8347, 0.9394, 0.6589], ["O", 0.2322, 0.5878, 0.9138], ["O", 0.5365, 0.507, 0.9652], ["Ge", 0.5635, 0.3467, 0.8449], ["O", 0.489, 0.5139, 0.6113], ["Ge", 0.3969, 0.7399, 0.9037], ["O", 0.2746, 0.4736, 0.666], ["O", 0.3116, 0.6475, 0.9644], ["Ge", 0.0384, 0.654, 0.7628], ["O", 0.6786, 0.4445, 0.7534], ["Si", 0.719, 0.0824, 0.715], ["O", 0.3377, 0.6745, 0.6135], ["Ge", 0.7611, 0.1681, 0.7764], ["O", 0.6085, 0.6267, 0.66], ["O", 0.9939, 0.5178, 0.615], ["O", 0.8965, 0.8165, 0.9251], ["O", 0.6919, 0.5042, 0.9196], ["Ge", 0.162, 0.3102, 0.6849], ["O", 0.0142, 0.5098, 0.9655], ["Ge", 0.4663, 0.9105, 0.79], ["O", 0.4507, 0.0015, 0.7605], ["O", 0.6616, 0.3778, 0.6602], ["O", 0.689, 0.8436, 0.9642], ["O", 0.108, 0.5352, 0.764], ["Ge", 0.0635, 0.7513, 0.8716], ["O", 0.2596, 0.9881, 0.7145], ["Ge", 0.349, 0.1332, 0.6921], ["O", 0.671, 0.8265, 0.6109], ["O", 0.1302, 0.79, 0.9062], ["O", 0.8206, 0.6456, 0.9673], ["O", 0.4916, 0.4509, 0.7167], ["O", 0.4788, 0.9796, 0.6137], ["O", 0.095, 0.3347, 0.7169], ["O", 0.1523, 0.8141, 0.6148], ["Ge", 0.3251, 0.1926, 0.9293], ["O", 0.6574, 0.9981, 0.7922], ["Ge", 0.6719, 0.8002, 0.6467], ["O", 0.1546, 0.8475, 0.9632], ["Ge", 0.2468, 0.554, 0.7871], ["O", 0.2698, 0.4513, 0.8645], ["O", 0.5529, 0.4816, 0.8688], ["Ge", 0.7364, 0.5314, 0.8845], ["O", 0.2899, 0.7507, 0.7235], ["Si", 0.8676, 0.2064, 0.9326], ["O", 0.9002, 0.6041, 0.7882], ["O", 0.5406, 0.8441, 0.6577], ["Ge", 0.3413, 0.4294, 0.6352], ["Ge", 0.7336, 0.4448, 0.7882], ["O", 0.5598, 0.9504, 0.7109], ["O", 0.4067, 0.3358, 0.6544], ["Ge", 0.931, 0.0901, 0.6365], ["Ge", 0.2142, 0.5796, 0.8557], ["O", 0.188, 0.3438, 0.6128], ["O", 0.7214, 0.1849, 0.741], ["O", 0.8362, 0.1487, 0.6144], ["O", 0.3457, 0.3515, 0.9149], ["O", 0.9973, 0.0051, 0.9669], ["O", 0.429, 0.1054, 0.6624], ["O", 0.1182, 0.1297, 0.7533], ["O", 0.3539, 0.7489, 0.8674], ["O", 0.1748, 0.5439, 0.8201], ["O", 0.7498, 0.1792, 0.6863], ["O", 0.228, 0.1209, 0.8064], ["Ge", 0.8473, 0.9279, 0.9435], ["Ge", 0.5018, 0.2587, 0.6376], ["O", 0.9789, 0.689, 0.6666], ["O", 0.6723, 0.3586, 0.9661], ["O", 0.4547, 0.1575, 0.9147], ["O", 0.7704, 0.6901, 0.707], ["Si", 0.5268, 0.3531, 0.7374], ["Ge", 0.5473, 0.0781, 0.9296], ["O", 0.874, 0.6938, 0.8719], ["O", 0.9443, 0.2211, 0.7732], ["O", 0.3932, 0.9548, 0.8189]]}, "structure_after_r2scan": {"lattice_angstrom": [[9.228, 5.328, 0.0], [-9.228, 5.328, 0.0], [0.0, 0.0, 47.357]], "sites_fractional": [["Si", 0.9962, 0.4981, 0.5799], ["Si", 0.1631, 0.8294, 0.5793], ["Si", 0.0006, 0.0008, 0.5785], ["Si", 0.1686, 0.3331, 0.5784], ["Si", 0.331, 0.6647, 0.5779], ["Si", 0.334, 0.1646, 0.5783], ["Si", 0.4952, 0.4991, 0.5775], ["Si", 0.6661, 0.8293, 0.577], ["Si", 0.4951, 0.9931, 0.579], ["Si", 0.6586, 0.3271, 0.5788], ["Si", 0.8313, 0.6642, 0.5787], ["Si", 0.8323, 0.1608, 0.5801], ["C", 0.1635, 0.6638, 0.5657], ["C", 0.3302, 0.9952, 0.5657], ["C", 0.1671, 0.1659, 0.5653], ["C", 0.3305, 0.4998, 0.5645], ["C", 0.4987, 0.8304, 0.5651], ["C", 0.4973, 0.333, 0.5647], ["C", 0.6655, 0.6629, 0.5652], ["C", 0.8327, 0.9977, 0.5651], ["C", 0.6647, 0.1615, 0.5668], ["C", 0.8292, 0.4956, 0.5661], ["C", 0.9987, 0.8322, 0.5659], ["C", 0.9982, 0.3313, 0.5672], ["Si", 0.166, 0.666, 0.5257], ["Si", 0.3323, 0.9986, 0.5257], ["Si", 0.1669, 0.1666, 0.5256], ["Si", 0.3326, 0.4999, 0.5251], ["Si", 0.4996, 0.833, 0.5253], ["Si", 0.4996, 0.3335, 0.5253], ["Si", 0.6668, 0.6656, 0.5253], ["Si", 0.8334, 1.0, 0.5255], ["Si", 0.6664, 0.1653, 0.5261], ["Si", 0.8324, 0.499, 0.5259], ["Si", 0.0001, 0.8334, 0.5257], ["Si", 0.9994, 0.3331, 0.5262], ["C", 0.1667, 0.5, 0.5123], ["C", 0.3333, 0.8333, 0.5123], ["C", 0.1667, 1.0, 0.5123], ["C", 0.3333, 0.3333, 0.5123], ["C", 0.5, 0.6667, 0.5123], ["C", 0.5, 0.1667, 0.5123], ["C", 0.6667, 0.5, 0.5123], ["C", 0.8333, 0.8333, 0.5123], ["C", 0.6667, 1.0, 0.5123], ["C", 0.8333, 0.3333, 0.5123], ["C", 0.0, 0.6667, 0.5123], ["C", 0.0, 0.1667, 0.5123], ["Si", 0.1667, 0.5, 0.4723], ["Si", 0.3333, 0.8333, 0.4723], ["Si", 0.1667, 1.0, 0.4723], ["Si", 0.3333, 0.3333, 0.4723], ["Si", 0.5, 0.6667, 0.4723], ["Si", 0.5, 0.1667, 0.4723], ["Si", 0.6667, 0.5, 0.4723], ["Si", 0.8333, 0.8333, 0.4723], ["Si", 0.6667, 1.0, 0.4723], ["Si", 0.8333, 0.3333, 0.4723], ["Si", 0.0, 0.6667, 0.4723], ["Si", 0.0, 0.1667, 0.4723], ["C", 0.1667, 0.6667, 0.459], ["C", 0.3333, 0.0, 0.459], ["C", 0.1667, 0.1667, 0.459], ["C", 0.3333, 0.5, 0.459], ["C", 0.5, 0.8333, 0.459], ["C", 0.5, 0.3333, 0.459], ["C", 0.6667, 0.6667, 0.459], ["C", 0.8333, 0.0, 0.459], ["C", 0.6667, 0.1667, 0.459], ["C", 0.8333, 0.5, 0.459], ["C", 0.0, 0.8333, 0.459], ["C", 0.0, 0.3333, 0.459], ["Si", 0.1667, 0.6667, 0.4192], ["Si", 0.3333, 0.0, 0.4192], ["Si", 0.1667, 0.1667, 0.4192], ["Si", 0.3333, 0.5, 0.4192], ["Si", 0.5, 0.8333, 0.4192], ["Si", 0.5, 0.3333, 0.4192], ["Si", 0.6667, 0.6667, 0.4192], ["Si", 0.8333, 0.0, 0.4192], ["Si", 0.6667, 0.1667, 0.4192], ["Si", 0.8333, 0.5, 0.4192], ["Si", 0.0, 0.8333, 0.4192], ["Si", 0.0, 0.3333, 0.4192], ["C", 1.0, 0.5, 0.406], ["C", 0.1667, 0.8333, 0.406], ["C", 0.0, 0.0, 0.406], ["C", 0.1667, 0.3333, 0.406], ["C", 0.3333, 0.6667, 0.406], ["C", 0.3333, 0.1667, 0.406], ["C", 0.5, 0.5, 0.406], ["C", 0.6667, 0.8333, 0.406], ["C", 0.5, 1.0, 0.406], ["C", 0.6667, 0.3333, 0.406], ["C", 0.8333, 0.6667, 0.406], ["C", 0.8333, 0.1667, 0.406], ["Si", 1.0, 0.5, 0.366], ["Si", 0.1667, 0.8333, 0.366], ["Si", 0.0, 0.0, 0.366], ["Si", 0.1667, 0.3333, 0.366], ["Si", 0.3333, 0.6667, 0.366], ["Si", 0.3333, 0.1667, 0.366], ["Si", 0.5, 0.5, 0.366], ["Si", 0.6667, 0.8333, 0.366], ["Si", 0.5, 1.0, 0.366], ["Si", 0.6667, 0.3333, 0.366], ["Si", 0.8333, 0.6667, 0.366], ["Si", 0.8333, 0.1667, 0.366], ["C", 0.1667, 0.6667, 0.3527], ["C", 0.3333, 0.0, 0.3527], ["C", 0.1667, 0.1667, 0.3527], ["C", 0.3333, 0.5, 0.3527], ["C", 0.5, 0.8333, 0.3527], ["C", 0.5, 0.3333, 0.3527], ["C", 0.6667, 0.6667, 0.3527], ["C", 0.8333, 0.0, 0.3527], ["C", 0.6667, 0.1667, 0.3527], ["C", 0.8333, 0.5, 0.3527], ["C", 0.0, 0.8333, 0.3527], ["C", 0.0, 0.3333, 0.3527], ["H", 0.1667, 0.6667, 0.3301], ["H", 0.3333, 0.0, 0.3301], ["H", 0.1667, 0.1667, 0.3301], ["H", 0.3333, 0.5, 0.3301], ["H", 0.5, 0.8333, 0.3301], ["H", 0.5, 0.3333, 0.3301], ["H", 0.6667, 0.6667, 0.3301], ["H", 0.8333, 0.0, 0.3301], ["H", 0.6667, 0.1667, 0.3301], ["H", 0.8333, 0.5, 0.3301], ["H", 0.0, 0.8333, 0.3301], ["H", 0.0, 0.3333, 0.3301], ["Si", 0.0032, 0.5032, 0.0001], ["Si", 0.1641, 0.8355, 0.9985], ["Si", 0.9999, 0.0024, 0.0014], ["Si", 0.169, 0.3374, 0.9997], ["Si", 0.3306, 0.6649, 0.9984], ["Si", 0.3346, 0.1709, 0.0001], ["Si", 0.5037, 0.5018, 0.0001], ["Si", 0.6709, 0.8359, 0.9994], ["Si", 0.5013, 0.0037, 0.9988], ["Si", 0.6681, 0.3353, 0.0012], ["Si", 0.833, 0.6648, 0.0018], ["Si", 0.8372, 0.1711, 0.0007], ["C", 0.1683, 0.6716, 0.0128], ["C", 0.333, 0.0014, 0.0119], ["C", 0.1676, 0.1693, 0.013], ["C", 0.337, 0.5022, 0.0128], ["C", 0.5008, 0.8345, 0.0109], ["C", 0.5009, 0.3345, 0.0139], ["C", 0.6679, 0.6693, 0.0137], ["C", 0.8337, 0.0025, 0.0137], ["C", 0.6677, 0.1681, 0.0128], ["C", 0.8358, 0.5001, 0.0141], ["C", 0.9995, 0.8341, 0.0132], ["C", 0.0026, 0.3365, 0.0137], ["Si", 0.167, 0.6679, 0.0527], ["Si", 0.333, 0.9997, 0.0525], ["Si", 0.1669, 0.1675, 0.053], ["Si", 0.3342, 0.5004, 0.0528], ["Si", 0.4998, 0.8331, 0.0521], ["Si", 0.4998, 0.3334, 0.0533], ["Si", 0.6664, 0.6672, 0.0533], ["Si", 0.8331, 0.0002, 0.0533], ["Si", 0.6666, 0.1668, 0.053], ["Si", 0.8341, 0.4997, 0.0535], ["Si", 1.0, 0.833, 0.0532], ["Si", 0.0005, 0.3339, 0.0532], ["C", 0.1667, 0.5, 0.0663], ["C", 0.3333, 0.8333, 0.0663], ["C", 0.1667, 1.0, 0.0663], ["C", 0.3333, 0.3333, 0.0663], ["C", 0.5, 0.6667, 0.0663], ["C", 0.5, 0.1667, 0.0663], ["C", 0.6667, 0.5, 0.0663], ["C", 0.8333, 0.8333, 0.0663], ["C", 0.6667, 1.0, 0.0663], ["C", 0.8333, 0.3333, 0.0663], ["C", 0.0, 0.6667, 0.0663], ["C", 0.0, 0.1667, 0.0663], ["Si", 0.1667, 0.5, 0.1063], ["Si", 0.3333, 0.8333, 0.1063], ["Si", 0.1667, 1.0, 0.1063], ["Si", 0.3333, 0.3333, 0.1063], ["Si", 0.5, 0.6667, 0.1063], ["Si", 0.5, 0.1667, 0.1063], ["Si", 0.6667, 0.5, 0.1063], ["Si", 0.8333, 0.8333, 0.1063], ["Si", 0.6667, 1.0, 0.1063], ["Si", 0.8333, 0.3333, 0.1063], ["Si", 0.0, 0.6667, 0.1063], ["Si", 0.0, 0.1667, 0.1063], ["C", 0.1667, 0.6667, 0.1197], ["C", 0.3333, 0.0, 0.1197], ["C", 0.1667, 0.1667, 0.1197], ["C", 0.3333, 0.5, 0.1197], ["C", 0.5, 0.8333, 0.1197], ["C", 0.5, 0.3333, 0.1197], ["C", 0.6667, 0.6667, 0.1197], ["C", 0.8333, 0.0, 0.1197], ["C", 0.6667, 0.1667, 0.1197], ["C", 0.8333, 0.5, 0.1197], ["C", 0.0, 0.8333, 0.1197], ["C", 0.0, 0.3333, 0.1197], ["Si", 0.1667, 0.6667, 0.1595], ["Si", 0.3333, 0.0, 0.1595], ["Si", 0.1667, 0.1667, 0.1595], ["Si", 0.3333, 0.5, 0.1595], ["Si", 0.5, 0.8333, 0.1595], ["Si", 0.5, 0.3333, 0.1595], ["Si", 0.6667, 0.6667, 0.1595], ["Si", 0.8333, 0.0, 0.1595], ["Si", 0.6667, 0.1667, 0.1595], ["Si", 0.8333, 0.5, 0.1595], ["Si", 0.0, 0.8333, 0.1595], ["Si", 0.0, 0.3333, 0.1595], ["C", 1.0, 0.5, 0.1727], ["C", 0.1667, 0.8333, 0.1727], ["C", 0.0, 0.0, 0.1727], ["C", 0.1667, 0.3333, 0.1727], ["C", 0.3333, 0.6667, 0.1727], ["C", 0.3333, 0.1667, 0.1727], ["C", 0.5, 0.5, 0.1727], ["C", 0.6667, 0.8333, 0.1727], ["C", 0.5, 1.0, 0.1727], ["C", 0.6667, 0.3333, 0.1727], ["C", 0.8333, 0.6667, 0.1727], ["C", 0.8333, 0.1667, 0.1727], ["Si", 1.0, 0.5, 0.2127], ["Si", 0.1667, 0.8333, 0.2127], ["Si", 0.0, 0.0, 0.2127], ["Si", 0.1667, 0.3333, 0.2127], ["Si", 0.3333, 0.6667, 0.2127], ["Si", 0.3333, 0.1667, 0.2127], ["Si", 0.5, 0.5, 0.2127], ["Si", 0.6667, 0.8333, 0.2127], ["Si", 0.5, 1.0, 0.2127], ["Si", 0.6667, 0.3333, 0.2127], ["Si", 0.8333, 0.6667, 0.2127], ["Si", 0.8333, 0.1667, 0.2127], ["C", 0.1667, 0.6667, 0.226], ["C", 0.3333, 0.0, 0.226], ["C", 0.1667, 0.1667, 0.226], ["C", 0.3333, 0.5, 0.226], ["C", 0.5, 0.8333, 0.226], ["C", 0.5, 0.3333, 0.226], ["C", 0.6667, 0.6667, 0.226], ["C", 0.8333, 0.0, 0.226], ["C", 0.6667, 0.1667, 0.226], ["C", 0.8333, 0.5, 0.226], ["C", 0.0, 0.8333, 0.226], ["C", 0.0, 0.3333, 0.226], ["H", 0.1667, 0.6667, 0.2486], ["H", 0.3333, 0.0, 0.2486], ["H", 0.1667, 0.1667, 0.2486], ["H", 0.3333, 0.5, 0.2486], ["H", 0.5, 0.8333, 0.2486], ["H", 0.5, 0.3333, 0.2486], ["H", 0.6667, 0.6667, 0.2486], ["H", 0.8333, 0.0, 0.2486], ["H", 0.6667, 0.1667, 0.2486], ["H", 0.8333, 0.5, 0.2486], ["H", 0.0, 0.8333, 0.2486], ["H", 0.0, 0.3333, 0.2486], ["O", 0.8426, 0.6701, 0.6138], ["O", 0.5239, 0.2235, 0.7125], ["O", 0.5055, 0.647, 0.9009], ["O", 0.8323, 0.0253, 0.7211], ["O", 0.5033, 0.6867, 0.7079], ["O", 0.2641, 0.3762, 0.784], ["O", 0.0462, 0.5653, 0.8646], ["O", 0.8406, 0.1707, 0.9666], ["O", 0.3997, 0.1536, 0.8505], ["Si", 0.6765, 0.4998, 0.9539], ["Ge", 0.2369, 0.2022, 0.777], ["O", 0.0062, 0.011, 0.6131], ["O", 0.7074, 0.3584, 0.8655], ["O", 0.8561, 0.0515, 0.9206], ["O", 0.2926, 0.7813, 0.6671], ["Ge", 0.1476, 0.485, 0.9466], ["O", 0.3394, 0.1844, 0.9659], ["Ge", 0.3967, 0.4682, 0.8898], ["Ge", 0.9886, 0.6632, 0.63], ["O", 0.5022, 0.0142, 0.9644], ["O", 0.3935, 0.692, 0.7854], ["O", 0.0074, 0.345, 0.9237], ["Ge", 0.0764, 0.8642, 0.9324], ["Ge", 0.6916, 0.2948, 0.6884], ["Ge", 0.5946, 0.6012, 0.6972], ["O", 0.2308, 0.1816, 0.6977], ["O", 0.6359, 0.3086, 0.6126], ["O", 0.3907, 0.2354, 0.7579], ["O", 0.1582, 0.041, 0.9188], ["Ge", 0.4152, 0.776, 0.694], ["O", 0.4985, 0.9075, 0.9118], ["Ge", 0.2795, 0.0038, 0.8289], ["O", 0.5944, 0.4073, 0.8133], ["O", 0.0314, 0.2061, 0.6613], ["Ge", 0.3886, 0.8204, 0.6353], ["O", 0.1727, 0.7957, 0.7706], ["O", 0.1711, 0.3496, 0.9654], ["O", 0.8312, 0.4361, 0.7065], ["Ge", 0.2833, 0.8627, 0.7395], ["O", 0.724, 0.2579, 0.7973], ["O", 0.0119, 0.683, 0.7289], ["O", 0.1318, 0.8758, 0.8485], ["Ge", 0.8981, 0.6193, 0.6998], ["O", 0.3451, 0.1643, 0.6121], ["O", 0.7202, 0.1957, 0.9207], ["Ge", 0.987, 0.1566, 0.7399], ["O", 0.8267, 0.9329, 0.659], ["O", 0.2332, 0.5755, 0.9138], ["O", 0.5335, 0.5028, 0.9654], ["Ge", 0.5512, 0.3198, 0.8461], ["O", 0.4843, 0.5103, 0.612], ["Ge", 0.3947, 0.7292, 0.9031], ["O", 0.2726, 0.4667, 0.6678], ["O", 0.3085, 0.6431, 0.9645], ["Ge", 0.0286, 0.6229, 0.7628], ["O", 0.6658, 0.4214, 0.7544], ["Si", 0.7054, 0.0646, 0.714], ["O", 0.3325, 0.667, 0.6132], ["Ge", 0.7452, 0.1362, 0.776], ["O", 0.6138, 0.6174, 0.66], ["O", 0.9918, 0.513, 0.6149], ["O", 0.8938, 0.8109, 0.9249], ["O", 0.6834, 0.4945, 0.9199], ["Ge", 0.1677, 0.2967, 0.6858], ["O", 0.0126, 0.5066, 0.9657], ["Ge", 0.4512, 0.8772, 0.7898], ["O", 0.4382, 0.9681, 0.76], ["O", 0.6474, 0.3694, 0.6617], ["O", 0.6877, 0.84, 0.9644], ["O", 0.0949, 0.5016, 0.7643], ["Ge", 0.0522, 0.7287, 0.8724], ["O", 0.2514, 0.9625, 0.7144], ["Ge", 0.3448, 0.1112, 0.693], ["O", 0.6681, 0.8252, 0.611], ["O", 0.1191, 0.7716, 0.9067], ["O", 0.8171, 0.6405, 0.9672], ["O", 0.4928, 0.4419, 0.7165], ["O", 0.4779, 0.9746, 0.614], ["O", 0.0865, 0.3078, 0.7174], ["O", 0.1518, 0.8105, 0.6149], ["Ge", 0.3221, 0.1818, 0.9299], ["O", 0.6427, 0.9662, 0.7918], ["Ge", 0.6695, 0.7882, 0.6461], ["O", 0.1527, 0.8408, 0.9634], ["Ge", 0.2316, 0.5219, 0.788], ["O", 0.2609, 0.432, 0.8651], ["O", 0.5406, 0.4569, 0.8691], ["Ge", 0.7253, 0.509, 0.8849], ["O", 0.2858, 0.7206, 0.7219], ["Si", 0.8653, 0.2002, 0.9327], ["O", 0.8914, 0.5725, 0.7882], ["O", 0.5281, 0.819, 0.6571], ["Ge", 0.3343, 0.4256, 0.6353], ["Ge", 0.7221, 0.4154, 0.7887], ["O", 0.5402, 0.9475, 0.7079], ["O", 0.3924, 0.3247, 0.6541], ["Ge", 0.929, 0.0818, 0.6362], ["Ge", 0.2045, 0.5592, 0.8566], ["O", 0.1819, 0.3406, 0.613], ["O", 0.7079, 0.1619, 0.741], ["O", 0.8392, 0.1488, 0.615], ["O", 0.3404, 0.3409, 0.9159], ["O", 0.9964, 0.0, 0.9668], ["O", 0.4233, 0.0957, 0.662], ["O", 0.097, 0.094, 0.7538], ["O", 0.3448, 0.7309, 0.867], ["O", 0.1621, 0.52, 0.8209], ["O", 0.7482, 0.1696, 0.6862], ["O", 0.2201, 0.0895, 0.8051], ["Ge", 0.846, 0.9224, 0.9438], ["Ge", 0.4919, 0.2517, 0.6375], ["O", 0.9796, 0.6754, 0.6664], ["O", 0.6697, 0.3539, 0.9664], ["O", 0.4547, 0.152, 0.9151], ["O", 0.7755, 0.6779, 0.7074], ["Si", 0.5179, 0.3363, 0.737], ["Ge", 0.5444, 0.0684, 0.9296], ["O", 0.8629, 0.6698, 0.8717], ["O", 0.928, 0.1889, 0.7726], ["O", 0.3816, 0.9252, 0.8187]]}, "definitions": "The barrier for holes is the channel's valence edge less the insulator's, and that for electrons is the insulator's conduction edge less the channel's. By our own rule, the glass's valence edge passes over one filled level for every 20 anions, which in oxides usually puts it 0.2 to 0.7 eV under the highest, and with nitrogen can put it further. Its conduction edge passes over up to as many empty levels that are spread over fewer than ten atoms.", "run_times": ["r²SCAN and HSE06 on the channel's crystal (8 atoms): 8 s on 16 vCPUs (Intel Xeon).", "melt, quench and vibrations of the glass with PET-MAD, 6 runs (114 atoms): 1,705 to 5,040 s each on 4 vCPUs (AMD EPYC, Intel Xeon).", "r²SCAN relaxation of the glass in the DFT code, 6 runs (114 atoms): 172 to 354 s each on 16 vCPUs (AMD EPYC, Intel Xeon).", "levels of the glass in the DFT code, once with HSE06 and twice with dielectric-dependent PBE0, 6 runs (114 atoms): 438 to 730 s each on 16 vCPUs (AMD EPYC, Intel Xeon).", "melt and quench of the insulator on the channel with PET-MAD, 10 runs (288 atoms): 1,258 to 2,135 s each on 16 vCPUs (AMD EPYC).", "r²SCAN relaxation of the stack in the DFT code, 10 runs (384 atoms): 231 to 1,020 s each on 16 vCPUs (Intel Xeon)."]}